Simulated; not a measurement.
{"formula": "Eu2PdGe", "space_group": "Amm2", "property": "magnetic ground state among collinear orders", "method": {"name": "r²SCAN", "program": "dft", "known_error": "On compounds whose moments are Eu's in our tests, it told rightly whether a magnet has a net moment or is an antiferromagnet in 40 of 65, gave a net moment to 25 of the 51 antiferromagnets, and gave moments to all 6 that have no magnetic order. Its competing phases and elements may have used any of our builds. Put on one zero, their energies agreed within 0.13 meV per atom in nine of ten, but about one magnetic run in fifty ended in another state."}, "notes": ["The moments are spins alone, and a site's is that within a sphere whose radius is about 0.4 of its atom's shortest bond.", "A label such as Eu1 counts that element's sites, in the structure's order.", "The polarisation is averaged over about 0.1 eV.", "Eu's filled 4f levels lie too high, and can add states of one spin at the Fermi level, so the polarisation may be far too large.", "r²SCAN puts Eu's filled 4f levels too high, which narrows the gap of a compound of divalent Eu or closes it, and its volume can be 5% too small.", "r²SCAN can choose the wrong magnetic order in a metal."], "caution": "Some of these results are doubtful; see the notes after them.", "structure": {"cell": {"a": 4.449, "b": 4.498, "c": 10.444}, "sites": [["Eu", "2a", 0, 0, 0], ["Eu", "2b", 0.5, 0, 0.2873], ["Pd", "2a", 0, 0, 0.7047], ["Ge", "2b", 0.5, 0, 0.5856]], "relaxed_in": "r²SCAN", "starting_structure": "a calculated one from the Open Quantum Materials Database"}, "values": {"magnetic_order": "ferromagnetic", "kind_of_order_is_decided_in_this_method": true, "net_moment_μB_per_formula_unit": 14.2, "magnetisation_T": 1.58, "site_moments_μB": {"Eu1": 6.82, "Eu2": 6.81, "Pd": -0.08, "Ge": -0.07}, "spin_polarisation_at_fermi_level_percent": 63, "list_of_orders": [{"order": "parallel spins", "energy_meV_per_magnetic_atom": 0}, {"order": "spins opposed in 1/4 of the Eu1–Eu2 pairs at 3.73 Å, 1/4 at 3.87 Å and half of the Eu1–Eu1 pairs at 5.69 Å", "energy_meV_per_magnetic_atom": 15.8}, {"order": "spins opposed in all of the Eu1–Eu2 pairs at 3.73 Å, none at 3.87 Å and all of the Eu1–Eu1 pairs at 5.69 Å", "energy_meV_per_magnetic_atom": 17.8}]}, "ground_state": {"method": "r²SCAN", "program": "dft", "energy_above_hull_meV_per_atom": 41}, "notes_on_the_results": {"notes": ["By their coarse meshes of k-points, the list's energies can be several meV off.", "This is the lowest state found from ten collinear starts. The list's distances and energies, per Eu, are from rougher runs with fewer k-points, on the structure relaxed from parallel spins. With the two compared states relaxed and with the full k-points, the best other state of short period (spins opposed in all of the Eu1–Eu2 pairs at 3.73 Å, none at 3.87 Å and all of Eu1–Eu1 at 5.69 Å) lies 16.1 meV per Eu higher. An order that turns over less often, as with two layers up and two down, or unevenly, as with one spin in four, lies closer to parallel spins, at +14.3 meV per Eu with the full k-points, but isn't counted as the best other state. The list leaves out further states, from +25 up."]}}